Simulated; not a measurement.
{"property": "migration barrier of a dopant or an impurity", "host": "AlAs", "host_structure": "zinc-blende", "guest": "Li", "defect": "interstitial Li", "charge": 1, "unpaired_electrons": 0, "choice_of_charge": "Only this charge was tried. It needn't be the stable one at a given Fermi level.", "definition": "The highest point of the lowest path that was found on which the guest can travel without end in at least one direction, counted from the defect's lowest form (a form is a relaxed local minimum), at a fixed charge and spin. As for diffusion in equilibrium, the path needn't pass through that form, though a guest that starts there has to get out of it first. The guest may take a host atom's site while that atom stays beside it (within 3.3 Å for the lowest form, unless the path has a lower one, and about 4.7 Å on the way, or 0.3 Å more in the larger cell). It leaves out the energy to form the defect, and any trapping at others.", "method": "Plane-wave PAW DFT in our DFT code, on the host's r²SCAN lattice, with the supercell fixed and all atoms free. Forms were relaxed from many starts and joined by climbing-image elastic bands, in r²SCAN at 420 eV, in 64 sites with 2×2×2 k-points. The search then went on from its low forms and hops in 216 sites with one mean-value k-point. In all it took 41 relaxations and 10 bands in r²SCAN. r²SCAN's barrier is from single points on the deciding structures, at 520 eV with 2×2×2 k-points. HSE06's adds to each of those the change from r²SCAN to HSE06 in the 64-site cell, where both relaxed the forms and the bands. HSE06 had no search of its own. The barrier has no spin polarisation. Single points at 420 eV, with the searches' k-points, then tested the lowest form and the highest saddle against r²SCAN's triplet and, if that lay under 2.5 eV above, against a start with opposite spins. Warnings about magnetism can come from those. A charged cell has a uniform background, and no correction, which would nearly cancel in a barrier. There is no zero-point, thermal, spin–orbit or added dispersion term.", "known_errors": "Against measured barriers of interstitials, r²SCAN missed 13 in covalent semiconductors, mostly silicon, by 0.11 eV on average (at worst 0.75 too low); 5 of H, Li and He in TiO₂, SnO₂ and In₂O₃ by 0.42 eV on average (at worst 1.15 too low); and 10 loosely measured ones, most in nitrides, by 0.43 eV on average (at worst 1.15 too low). HSE06 did about as well. None was of a halogen or in HfO₂, ZrO₂ or Al₂O₃, and a measured barrier can include trapping or be along a harder direction. The search can miss a lower form or path. A second one, with other random starts and twice the effort, moved 3 of 97 barriers by over 0.1 eV. VASP, on the same structures, came within 0.02 eV of 18 r²SCAN barriers of closed-shell defects in hosts with a gap, on average, and 0.11 at worst.", "migration_barrier_eV": {"r2SCAN": 0.69, "HSE06": 0.67}, "r2SCAN_barrier_is_for_travel": "in all three dimensions", "directions": {"about": "These are r²SCAN's as relaxed, and those by extent count from form A. Directions and planes are in the conventional cell, and stand for their equivalents, which together may span more dimensions than one path does. All but the lowest had a lighter search, and so are upper bounds.", "r2SCAN_barriers_by_extent_of_travel_eV": {"in all three dimensions": 0.69}}, "path": {"about": "Structures and energies here are r²SCAN's as relaxed, before the final single points, and energies count from form A. A letter stands for all of a form's copies by symmetry, and a hop may be taken either way. Up to five of the lowest forms are listed, with those on the path. Other atoms than those named may lie well off their sites.", "forms": {"A": {"r2SCAN_energy_eV": 0.0, "is": "Li between the sites. Nearest to the guest are 4 As at 2.48 to 2.49 Å and 6 Al at 2.91 Å."}, "B": {"r2SCAN_energy_eV": 0.33, "is": "Li between the sites. Nearest to the guest are 4 Al at 2.61 Å and 6 As at 2.81 Å."}}, "hops": [{"hop": 1, "between": ["B", "A"], "largest_moves": "Li by 2.5 Å", "r2SCAN_energies_along_it_eV": [0.33, 0.49, 0.69, 0.55, 0.2, 0.0], "is_the_highest": true}], "a_sequence_of_hops_that_repeats": [1, 1], "at_the_highest_saddle": "Nearest to the guest are 3 As at 2.40 Å and 3 Al at 2.52 Å."}, "r2SCAN_as_relaxed_by_sites_in_the_supercell_eV": {"64": 0.7, "216": 0.69, "64, for the larger cell's form and saddle": 0.7}, "structures": {"about": "The cells are the host's r²SCAN ones. The atoms are those within 4.5 Å of the guest, in Å from it, as r²SCAN relaxed them. The saddle needn't lie beside the lowest form.", "space_group": "F-43m (216)", "conventional_cell_ang": [[5.678, 0.0, 0.0], [0.0, 5.678, 0.0], [0.0, 0.0, 5.678]], "supercell_ang": [[0.0, 0.0, 17.034], [17.034, 0.0, 0.0], [0.0, 17.034, 0.0]], "lowest_form": ["Li 0.00 0.00 0.00", "As 1.43 1.43 1.43", "As 1.44 -1.43 -1.44", "As -1.43 1.44 -1.43", "As -1.43 -1.44 1.44", "Al 0.00 -2.91 0.00", "Al 0.00 0.00 2.91", "Al -2.91 0.00 0.00", "Al 0.00 0.00 -2.91", "Al 0.00 2.91 0.00", "Al 2.91 0.00 0.00"], "highest_saddle": ["Li 0.00 0.00 0.00", "As 0.67 0.67 2.21", "As -2.21 0.67 -0.67", "As 0.67 -2.21 -0.67", "Al -0.84 2.22 0.84", "Al 2.22 -0.84 0.84", "Al -0.84 -0.84 -2.22", "Al 2.06 2.06 -2.06", "As 0.64 0.64 -3.50", "As 3.50 0.64 -0.64", "As 0.64 3.50 -0.64", "As -2.18 -2.18 2.18", "Al -3.62 -0.77 0.78", "Al -0.78 -3.62 0.78", "Al -0.78 -0.78 3.62"]}, "warnings_in_any_run_including_those_set_aside": {"cutoff_below_recommended": "The cutoff of 420 eV is below the recommended 500 eV.", "neb_end_point": "The last end point is at least 0.335 eV higher than another geometry on the same side of the energy maximum, so the barrier from this end point is underestimated.", "lost_moment": "An atom or the cell lost its initial magnetic moment."}, "run_times": ["a first look at one charge, with several r²SCAN relaxations side by side, in our DFT code (65 atoms): 351 s on 16 vCPUs (AMD EPYC).", "a stretch of the search, which is many r²SCAN relaxations and elastic bands, in our DFT code, 2 runs (65 to 217 atoms): 1,850 to 2,807 s each on 16 vCPUs (AMD EPYC).", "r²SCAN single point, in our DFT code, 2 runs (65 atoms): 57 to 68 s each on 16 vCPUs (AMD EPYC).", "r²SCAN single point, at the higher cutoff and on the finer mesh, in our DFT code, 2 runs (217 atoms): 373 to 393 s each on 16 vCPUs (AMD EPYC).", "relaxations in r²SCAN and then in HSE06, in our DFT code (65 atoms): 207 s on 16 vCPUs (AMD EPYC).", "elastic bands in r²SCAN and then in HSE06, with their ends' relaxations, in our DFT code (65 atoms): 668 s on 16 vCPUs (AMD EPYC).", "HSE06 single point, in our DFT code (65 atoms): 163 s on 16 vCPUs (AMD EPYC).", "r²SCAN single points that test a closed shell against spin-polarised states, in our DFT code (217 atoms): 543 s on 16 vCPUs (AMD EPYC).", "r²SCAN and HSE06 single points that test a closed shell against spin-polarised states, in our DFT code, 2 runs (65 atoms): 1,026 to 1,032 s each on 16 vCPUs (AMD EPYC)."]}